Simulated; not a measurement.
{"formula": "Ag5CrBr8", "space_group": "Cmmm", "property": "orbital make-up of the electronic states", "method": {"name": "r²SCAN+U+rVV10 (U = 1 eV on Cr), with Löwdin's projections of the states", "program": "our DFT code", "known_error": "In our tests on eleven compounds of Cr to Ni, VASP's U, which acts on other orbitals than our DFT code's, gave the d states 1 to 9 points more of the valence edge, in one made the lowest empty state another band's, and moved the d states' centre up by up to 0.4 eV and the anion's p down by up to 0.6 in the five where those were compared, while another choice of orbitals often changes a share by 10 to 60% of itself."}, "notes": ["Our DFT code projects the states on free atoms' orbitals, made orthogonal by Löwdin's method, and our own script averages over energy, so counts and shares are approximate.", "A shell's centre is the mean energy of the middle 80% of its filled states, over all its element's atoms, and its marks are the means around their 10% and 90% points. Its count includes its share of the bonds, so a formally empty shell has one too.", "Energies are from the valence-band top, and states are counted down to −12 eV, or −17 for Cr 3d and Br 4p. A shell may have gaps between its marks, so its centre is a mean and needn't be a level. Weight in a distant band can pull a mark far out, and the centre too.", "The U lowers the filled states of the shell that it acts on and raises the empty ones, so these figures depend on its size.", "The shares of the highest filled and the lowest empty state are means over any states that are degenerate with them. Those within 0.3 eV can differ, since a flatter band nearby can outweigh that state.", "The rest of the states lies in shells that aren't named, such as most elements' outer s, or in no orbital, as between the atoms. Most metals' empty p shells aren't projected on, so their neighbours' counts and shares take in part of that weight.", "These states are calculated without spin–orbit coupling, which would split Br 4p.", "The remaining notes are on the crystal's structure and ground state.", "In our tests on five chlorides and bromides, the gap in r²SCAN with a U was up to 1.5 eV too narrow.", "r²SCAN+U+rVV10 can choose the wrong magnetic order, or give one to a crystal that really has none."], "caution": "The crystal's structure or ground state is in some doubt; see the notes after the results.", "values": {"filled_shells": {"Ag 4d": {"electrons_per_atom": 9.9, "centre_eV": -2.69, "lower_mark_eV": -4.1, "upper_mark_eV": -1.3}, "Cr 3d": {"electrons_per_atom": 4.5, "centre_eV": -3.51, "lower_mark_eV": -5.4, "upper_mark_eV": -2.2}, "Br 4p": {"electrons_per_atom": 5.5, "centre_eV": -3.25, "lower_mark_eV": -4.9, "upper_mark_eV": -1.0}}, "shares_within_0.3_eV_of_the_valence_band_top_percent": {"Br 4p": 58, "Ag 4d": 41, "the rest": 1}, "shares_within_0.3_eV_of_the_conduction_band_bottom_percent": {"Cr 3d": 55, "Br 4p": 40, "Ag 4d": 1, "the rest": 4}, "shares_of_the_highest_filled_state_percent": {"Br 4p": 59, "Ag 4d": 40}, "shares_of_the_lowest_empty_state_percent": {"Cr 3d": 57, "Br 4p": 37, "Ag 4d": 1, "the rest": 5}, "other_spins_edge_below_the_valence_band_top_eV": 0.05, "other_spins_edge_above_the_conduction_band_bottom_eV": 0.95, "top_and_bottom_have_opposite_spins": false}, "structure": {"cell": {"a": 8.006, "b": 11.182, "c": 8.118}, "sites": [["Ag", "2a", 0, 0, 0], ["Ag", "8m", 0.25, 0.25, 0.2399], ["Cr", "2d", 0, 0, 0.5], ["Br", "4i", 0, 0.2571, 0], ["Br", "4j", 0, 0.2274, 0.5], ["Br", "8o", 0.227, 0, 0.2815]], "relaxed_in": "r²SCAN+U+rVV10 (U = 1 eV on Cr)", "starting_structure": "a calculated one, made by putting other elements into a structure from the Materials Project or the Crystallography Open Database and relaxing it with the learned potential PET-OMat"}, "ground_state": {"method": "r²SCAN+U+rVV10", "program": "our DFT code", "energy_above_hull_meV_per_atom": 27, "magnetic_order": "ferromagnetic", "kind_of_order_is_decided_in_this_method": false}, "notes_on_the_results": {"notes": ["The remaining notes are on the crystal's structure and ground state.", "The magnetic order is undecided, since the lowest states are too close to rank with confidence.", "The gap depends on the order: in r²SCAN+U+rVV10 and on the same k-points, another state, with opposed spins and no net moment, has a gap that is 0.09 eV wider."]}, "run_times": {"this_property": ["Our DFT code, r²SCAN+U+rVV10 single point with density of states (14 atoms, 100 k-points, 567-point k-mesh for the density of states, spin-polarised): 2.2 min on 16 vCPUs (Intel Xeon)."]}}